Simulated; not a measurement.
{"formula": "Na2PbHgBr6", "space_group": "R3", "property": "refractive index and optical absorption", "method": {"name": "r²SCAN+rVV10 by independent particles, moved to HSE06's gap, without excitons, local fields, phonons or spin–orbit coupling", "program": "dft", "known_error": "In our tests on 54 crystals with direct gaps over 1.2 eV, it missed the refractive index measured below the gap by 3% on average, while Abbe numbers were about a quarter too high, and absorption near the edge was often only half the measured."}, "notes": ["If p, d or f levels of Pb and Hg form a band edge, spin–orbit coupling mixes them, which can brighten a weak or forbidden transition, though not one that parity forbids.", "The onsets share the error of HSE06's gap. In our tests on 150 semiconductors to which it gave 1 to 4 eV, HSE06 missed the measured gap by 0.3 eV on average, and was up to about 1 eV too narrow in ionic ones.", "In our tests on five halides of Tl or Pb, HSE06's gap with the coupling was 0.4 to 1.0 eV narrower than the measured one.", "Coordinates of k are in the reciprocal axes of the conventional cell.", "The remaining notes are on the crystal's structure and ground state.", "Without spin–orbit coupling, the gap in r²SCAN+rVV10 of a halide of Tl or Pb is typically about 10% too narrow.", "With spin–orbit coupling a gap in r²SCAN+rVV10 is usually too narrow, so it needn't be nearer the real one than the gap without."], "caution": "Some of these results are doubtful; see the notes after them.", "values": {"refractive_index_at_long_wavelengths": 2.05, "electronic_permittivity": 4.2, "refractive_index_at_589_nm": 2.17, "birefringence_at_long_wavelengths": 0.01, "birefringence_at_589_nm": 0.007, "abbe_number": 9.6, "onset_of_direct_absorption_at_1_per_μm_eV": 3.11, "onset_above_band_gap_eV": 0.4, "onset_of_direct_absorption_at_10_per_μm_eV": 3.11, "direct_absorption_at_589_nm_per_μm": 0, "efficiency_of_an_ideal_solar_cell_0.5_μm_thick_by_direct_absorption_percent": 2.8}, "structure": {"cell": {"a": 7.313, "c": 19.88}, "sites": [["Na", "3a", 0, 0, 0], ["Na", "3a", 0, 0, 0.4972], ["Pb", "3a", 0, 0, 0.1946], ["Hg", "3a", 0, 0, 0.6932], ["Br", "9b", 0.0181, 0.3404, 0.7596], ["Br", "9b", 0.0289, 0.6595, 0.2646]], "relaxed_in": "r²SCAN+rVV10", "starting_structure": "a calculated one from the Alexandria database"}, "ground_state": {"method": "r²SCAN+rVV10", "program": "dft", "energy_above_hull_meV_per_atom": 43, "magnetic_order": "none"}, "notes_on_the_results": {"notes": ["Every transition is moved up by 0.59 eV, which makes the least direct gap 3.11 eV, as in HSE06. The band gap in HSE06 is 2.71 eV, and without phonons nothing is absorbed between the two.", "The transition across r²SCAN+rVV10's least direct gap, at a point near k = (0.5, −0.11, 0.78), is weak: its Kane energy 2|p|²/m is 0.58 eV, as a mean over polarisations (0.80 across c and 0.16 along c). The first transition at that point whose mean Kane energy is 1 eV or more lies 2.28 eV higher. But absorption is strong just above that gap, so the transition across the least direct gap doesn't describe the edge.", "Up to 10 eV, the mean ε₂, smoothed by 0.1 eV, has peaks of 2.6 at 3.2 eV, 3.7 at 4.1 eV and 6.2 at 5.6 eV.", "Sunlight (AM1.5G) offers 3.9 mA/cm² above the band gap of 2.71 eV, of which a film 500 nm thick on a mirror, with no reflection at its front, absorbs 1.3 by direct transitions. With only the radiative loss of a perfect absorber with that gap, a film's efficiency would be 2.8%. With so indirect a gap a real film also absorbs with a phonon's help, as silicon does, and could be far more efficient.", "Spin–orbit coupling, which is left out, narrows the least direct gap by 0.17 eV, and may move the onsets by as much."]}, "run_times": {"this_property": ["HSE06 single point with band energies (10 atoms, 50 k-points, bands at 3 k-points): 52 s on 16 vCPUs (Intel Xeon).", "r²SCAN+rVV10 single point with independent-particle optics (10 atoms, 4×4×4 k-mesh, 101 bands, k·p interpolation between the k-points): 46 s on 4 vCPUs (Intel Xeon).", "r²SCAN+rVV10 single point with independent-particle optics (10 atoms, 4×4×4 k-mesh, 1 k-point for the optics, 23 empty bands): 59 s on 4 vCPUs (Intel Xeon).", "Together these used 21 vCPU-minutes."]}}